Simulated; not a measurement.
{"formula": "CaMnIrP2", "space_group": "I-4m2", "property": "electric field gradients and quadrupole couplings", "method": {"name": "r²SCAN", "program": "dft", "known_error": "These runs use the DFT code's usual PAW data, as the ground state did."}, "notes": ["The gradients are for atoms at rest. Vzz is the tensor's principal value of largest size. A coupling is the size of eQVzz/h, for the isotope's tabulated quadrupole moment Q (Stone, IAEA, INDC(NDS)-0833, 2021).", "Spin–orbit coupling is left out, which can move the gradients at and beside Ir. In our tests it moved some heavy elements' by next to nothing, and Bi's in Bi₂Se₃ by over half.", "The gradients are those of the magnetic state, whose order, uneven filling of the orbitals or slight distortion can give a site a gradient or an asymmetry that the structure's symmetry forbids. Where it makes a site's atoms differ, the largest is given. An NQR line leaves out the hyperfine field of that order, which would split it.", "The remaining notes are on the crystal's structure and ground state.", "r²SCAN can give a metal moments that are too large, or that the real one lacks, and can choose the wrong order."], "caution": "Some of these results are doubtful; see the notes after them.", "structure": {"cell": {"a": 4.026, "c": 9.843}, "sites": [["Ca", "2a", 0, 0, 0], ["Mn", "2c", 0, 0.5, 0.25], ["Ir", "2d", 0, 0.5, 0.75], ["P", "4e", 0, 0, 0.38]], "relaxed_in": "r²SCAN", "starting_structure": "a calculated one from the Alexandria database"}, "values": {"sites": {"Ca": {"Vzz_1e21_V_per_m2": -1.56, "asymmetry": 0.08, "isotope": "43Ca", "quadrupole_coupling_size_MHz": 1.54, "highest_NQR_line_MHz": 0.329}, "Mn": {"Vzz_1e21_V_per_m2": 1.63, "asymmetry": 0.19, "isotope": "55Mn", "quadrupole_coupling_size_MHz": 13.0, "highest_NQR_line_MHz": 3.88}, "Ir": {"Vzz_1e21_V_per_m2": 7.61, "asymmetry": 0.08, "Vzz_axis": "along c", "isotope": "191Ir", "quadrupole_coupling_size_MHz": 150, "highest_NQR_line_MHz": 75.1}, "P": {"Vzz_1e21_V_per_m2": -6.13, "asymmetry": 0.97}}}, "ground_state": {"method": "r²SCAN", "program": "dft", "energy_above_hull_meV_per_atom": 122, "magnetic_order": "antiferromagnetic"}, "notes_on_the_results": {"notes": ["By Löwdin's projections in the DFT code, Ir's d orbitals hold 8.21 electrons, and dxy + dx²−y² − (dxz + dyz)/2 − dz² is −0.01, with z along the axis of Vzz. These counts move charge from anions to cations, so they compare only between sites with like neighbours, and to about 0.03 electron. A positive imbalance makes Vzz more positive, but uneven p orbitals, which aren't counted, often outweigh it.", "The gradient at Ir is less sure than the known error says.", "At Ca, Mn and P, a coarser mesh of k-points may change the gradient by up to a quarter, or by 0.04 × 10²¹ V/m² where it is small.", "Where the asymmetry is near 1, Vzz's sign and axis say little."]}, "run_times": {"this_property": ["r²SCAN single point with electric field gradients (10 atoms, 2,400 k-points, spin-polarised): 1.9 min on 16 vCPUs (Intel Xeon).", "r²SCAN single point with electric field gradients on a coarser k-mesh as a check (10 atoms, 11×11×11 k-mesh, spin-polarised): 52 s on 16 vCPUs (Intel Xeon).", "r²SCAN single point (10 atoms, 576 k-points, spin-polarised): 51 s on 16 vCPUs (AMD EPYC).", "Together these used 58 vCPU-minutes."]}}